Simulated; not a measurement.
{"formula": "SrRh2InSi", "space_group": "P4/nmm", "property": "optical response and colour of a metal", "method": {"name": "r²SCAN", "program": "dft", "known_error": "In our tests on 21 metals, its reflectance near 633 nm missed the measured one by 4 percentage points in the median, but by 19 to 28 in copper, TiN and AuAl₂, and in an earlier test by 38 in VN."}, "notes": ["The spectrum is that of independent particles, without local fields or spin–orbit coupling. The free electrons' damping isn't calculated, but taken as 0.1 eV. The transitions between bands are smeared by 0.1 eV, and their lifetimes, which would smooth peaks and dips, are left out.", "A reflectance is a flat surface's at normal incidence, and the colour is that of its mirror reflection in daylight. They and ε are means over polarisations. The film is free-standing and has that mean ε, and the sunlight is AM1.5G. The sphere is far smaller than the wavelength, and a value for a range is a mean over photon energy.", "The lowest plasmon is taken as the first energy at which ε₁ rises through zero with an ε₂ under 2, or under 5 if that zero is sharp. The strongest peak of energy loss can lie far higher. Over 8 eV ε₁ often grazes zero, so the plasmon can be many eV wide, and another zero could have counted. Its energy hasn't been tested against measurement."], "structure": {"origin_choice": 2, "cell": {"a": 4.284, "c": 10.577}, "sites": [["Sr", "2c", 0.25, 0.25, 0.237], ["Rh", "2a", 0.75, 0.25, 0], ["Rh", "2c", 0.25, 0.25, 0.6648], ["In", "2b", 0.75, 0.25, 0.5], ["Si", "2c", 0.25, 0.25, 0.8903]], "relaxed_in": "r²SCAN", "starting_structure": "a guess, made by putting other elements into another crystal's structure, and relaxing or resizing it with learned potentials"}, "values": {"unscreened_plasma_energy_of_free_electrons_eV": 4.21, "polarisation_of_plasmon_and_onset": "none, as they are those of the mean ε", "lowest_plasmon_eV": 13.69, "interband_onset_eV": null, "reflectance_percent": {"450 nm": 50, "550 nm": 53, "633 nm": 60, "650 nm": 61}, "permittivity_at_633_nm": {"ε1": -6.3, "ε2": 15}, "interband_ε2": {"0.5 eV": 45, "0.75 eV": 54, "1 eV": 35, "1.25 eV": 25, "1.5 eV": 25, "2 eV": 15, "3 eV": 10, "5 eV": 4.3}, "plasmonic_quality_−ε1/ε2_at_633_nm": 0.41, "colour_CIELAB": {"L*": 79, "a*": 4, "b*": 4, "C*": 6}, "sunlight_absorbed_by_an_opaque_piece_percent": 40, "daylight_through_a_10_nm_film_percent": 33, "width_of_hyperbolic_range_eV": 0.0, "absorption_of_a_small_sphere_in_water_um2_per_um3": {"400 to 700 nm": 21, "700 to 1350 nm": 5.0}, "mean_interband_ε2_from_800_to_2500_nm": 37}, "ground_state": {"method": "r²SCAN", "program": "dft", "energy_above_hull_meV_per_atom": 14, "magnetic_order": "none"}, "notes_on_the_results": {"notes": ["The mean ε₁ first rises through zero at 4.79 eV, but with an ε₂ of 4.2 that is too damped to count as a plasmon. With such a loss a zero counts only if its width is under a fifth of its energy, and this one's width is 2.61 eV. The lowest zero that is sharp, or has little loss, is the plasmon at 13.69 eV.", "Up to 8 eV, the mean ε₂ of the transitions between bands has a local peak of 54 at 0.7 eV. It is already over 1 at 0.3 eV, the lowest energy that is looked at, so no onset is given. A clear window, in which it stays under 1 just above the plasmon, is looked for only where the plasmon lies under 5 eV.", "At 633 nm, depending on the polarisation, it reflects 57% across c and 65% along c, a contrast of 8 points.", "The absorption of a small sphere of it in water has no strong, clear peak between 0.5 and 5 eV, but rises to 65 μm² per μm³ by 5 eV. The sphere's plasmon needs ε₁ near −3.5 and a small ε₂.", "From 1.09 eV to 1.54 eV, ε₁ is negative for one polarisation and positive for another, and that is the widest of several such stretches. But to count as hyperbolic it has to be larger in size than ε₂ in both, and no such range is 0.05 eV wide. Within that stretch it comes nearest at 1.28 eV, where ε is 6.0 + 24i across c and −31 + 30i along c."]}, "run_times": {"this_property": ["r²SCAN single point with independent-particle optics (10 atoms, 294 k-points, 147-point k-mesh for the optics, 151 bands, k·p interpolation between the k-points): 72 s on 4 vCPUs (AMD EPYC)."]}}